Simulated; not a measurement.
{"formula": "CuRhS2", "space_group": "R3m", "property": "spin–orbit splittings at the band edges", "method": {"name": "r²SCAN with spin–orbit coupling", "program": "dft", "known_error": "In our tests on 11 semiconductors with no atom heavier than tellurium, r²SCAN's split-off energies were typically 5% under the measured ones (in Carrier and Wei, arXiv:cond-mat/0403409), while its gaps are usually too narrow, and its spin splittings have had only one test against measurement (Sakano et al., arXiv:1205.3005)."}, "notes": ["The bands, and so the gap, were made self-consistent with spin–orbit coupling, with no atom moved.", "Coordinates of k are in the reciprocal axes of the conventional cell.", "The remaining notes are on the crystal's structure and ground state.", "r²SCAN puts Cu's and Ag's filled d levels too high, so such a compound's gap is typically 0.6 to 1.1 eV too narrow, and can close."], "structure": {"cell": {"a": 3.52, "c": 18.076}, "sites": [["Cu", "3a", 0, 0, 0], ["Rh", "3a", 0, 0, 0.1491], ["S", "3a", 0, 0, 0.4037], ["S", "3a", 0, 0, 0.8801]], "relaxed_in": "r²SCAN", "starting_structure": "a calculated one from the Alexandria database"}, "values": {"r²SCAN_gap_without_the_coupling_eV": 0.17, "r²SCAN_gap_with_the_coupling_eV": 0.12, "valence_top_at": "near k = (0.04, 0.12, 1.42)", "conduction_bottom_at": "near k = (0.28, 0.28, 0)", "valence_spin_splitting_meV": 13, "conduction_spin_splitting_meV": 87}, "ground_state": {"method": "r²SCAN", "program": "dft", "energy_above_hull_meV_per_atom": 43, "magnetic_order": "none"}, "notes_on_the_results": {"notes": ["Without the coupling, neither edge is a threefold level that lies clear of the other bands, so no split-off energy is given.", "Spins at the valence edge: the band's two branches lie 13 meV apart. The edge is a valley away from the k-points at which time reversal makes them meet, so it has no linear coefficient.", "Spins at the conduction edge: the band's two branches lie 87 meV apart. The edge is a valley away from the k-points at which time reversal makes them meet, so it has no linear coefficient."]}, "run_times": {"this_property": ["r²SCAN+SOC single point with band energies (4 atoms, 256 k-points, with a search for the band edges over many further k-points): 20 s on 4 vCPUs (Intel Xeon)."]}}